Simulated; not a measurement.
{"formula": "Ag2CdSiS4", "space_group": "I-42m", "property": "large polarons", "method": {"name": "r²SCAN, by Fröhlich's model and Feynman's solution of it, from the band masses, the Born charges and the vibrations at Γ", "program": "dft", "known_error": "In our tests on six simple semiconductors and halides, the electrons' coupling lay within 20% of the value that follows from measurements in five (listed by Devreese, arXiv:cond-mat/0004497) and was half of it in CuCl (whose measured phonon we took from memory), and holes, edges of d or f bands and compounds of Pb, Bi or Po weren't tested."}, "notes": ["Masses are in electron masses, at the polar phonons' energy from each band edge, and α is the Fröhlich coupling. The model leaves out short-range forces, which can trap a carrier whatever its α.", "Here k is in the reciprocal vectors of the cell that is given.", "The remaining notes are on the crystal's structure and ground state.", "r²SCAN puts Cu's and Ag's filled d levels too high, so such a compound's gap is typically 0.6 to 1.1 eV too narrow, and can close."], "caution": "Some of these results are doubtful; see the notes after them.", "structure": {"cell": {"a": 5.548, "c": 11.576}, "sites": [["Ag", "4d", 0, 0.5, 0.25], ["Cd", "2a", 0, 0, 0], ["Si", "2b", 0, 0, 0.5], ["S", "8i", 0.2173, 0.2173, 0.3884]], "relaxed_in": "r²SCAN", "starting_structure": "a calculated one, made by putting other elements into a structure from the Materials Project or the Crystallography Open Database and relaxing it with the learned potential PET-OMat"}, "values": {"electron_frohlich_coupling": 0.589, "electron_polaron_binding_meV": 19, "electron_polaron_mass_m_e": 0.24, "hole_frohlich_coupling": 1.42, "hole_polaron_binding_meV": 46, "hole_polaron_mass_m_e": 1.7, "mean_longitudinal_polar_phonon_meV": 32}, "ground_state": {"method": "r²SCAN", "program": "dft", "energy_above_hull_meV_per_atom": 14, "magnetic_order": "none"}, "notes_on_the_results": {"notes": ["ε∞ is 5.86 and ε₀ is 8.93, and 1/ε∞ − 1/ε₀, as a mean over directions, is 0.0583. The longitudinal polar modes that screen most lie between 21 and 65 meV. One mean stands for them only roughly.", "Electrons, at Γ: the conductivity mass is 0.22, and α uses ⟨√m⟩² = 0.22. Summed over the polar modes, α is 0.59, and with a mean phonon of 32 meV the length √(ħ/2mω) is 23.5 Å. The polaron is bound by 18.8 meV, and its mass is 0.24.", "Holes, at the zone-boundary point k = (0.5, 0.5, 0): the conductivity mass is 1.1, and α uses ⟨√m⟩² = 1.4. Summed over the polar modes, α is 1.42, and with a mean phonon of 32 meV the length √(ħ/2mω) is 9.2 Å. The polaron is bound by 46.2 meV, and its mass is 1.7. With the band's anisotropy, the coupling is taken to add to the polaron's mass as α = 2.12 would in a round band. By direction and band, the masses run from about 0.59 to 11 or more, so one mass stands for them only roughly. Another valley at Γ, 0.15 eV further from the gap, is left out.", "With so narrow a calculated gap, ε∞ and a light band's mass can be far off, and the polarons' values with them.", "The remaining notes are on the crystal's structure and ground state.", "The crystal lies 14 meV per atom above another structure of this formula, one built by analogy with a form of Li₂CdSiS₄, in space group Pmn2_1."]}, "run_times": {"this_property": ["r²SCAN DFPT Γ-point phonons, permittivity and Born charges with their ground state (8 atoms, 75 k-points, further k-points of its own for the field's response): 87 s on 4 vCPUs (Intel Xeon Platinum 8488C).", "r²SCAN single point with band energies, 4 runs (8 atoms, 75 k-points): from 10 s (bands at 7 k-points) to 13 s (bands at 49 k-points) on 4 vCPUs (AMD EPYC), summing to 46 s.", "Together these used 8.9 vCPU-minutes."]}}